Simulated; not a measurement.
{"formula": "V3S4", "space_group": "C2/m", "property": "vacancy", "of": {"defect": "V vacancy", "site": ["V", "2a", 0, 0, 0], "charge": 0}, "method": {"name": "r²SCAN supercell, relaxed in a fixed cell", "program": "dft", "known_error": "In 25 pure metals the vacancy's energy was 0.3 eV from the measured one on average and up to 1.1 eV off; no alloy or metallic compound was checked, and of magnetic compounds only two oxides, whose O vacancies were 0.3 and 0.9 eV too high."}, "notes": ["It is in an antiferromagnetic supercell of 70 atoms that repeats every 10.6 Å.", "In the compound the chemical potential of V is at most its element's, and wherever it is lower, the vacancy costs less by as much.", "An element's sites are numbered in the order in which the structure lists them.", "The remaining notes are on the crystal's structure and ground state.", "r²SCAN can give a metal moments that are too large, or that the real one lacks, and can choose the wrong order.", "r²SCAN's large moments on V made several metals' volumes over 5% too large in our tests."], "caution": "The crystal's structure or ground state is in some doubt; see the notes after the results.", "values": {"formation_energy_with_its_atom_put_in_its_element_eV": 2.86, "the_same_with_no_atom_moved_eV": 3.16, "element_as": "bcc V (space group Im-3m)", "change_of_net_moment_muB": 2.8}, "structure": {"cell": {"a": 12.697, "b": 3.401, "c": 6.013, "beta": 116.42}, "sites": [["V", "2a", 0, 0, 0], ["V", "4i", 0.2596, 0, 0.2921], ["S", "4i", 0.1165, 0, 0.4458], ["S", "4i", 0.3645, 0, 0.0232]], "relaxed_in": "r²SCAN", "starting_structure": "a measured one from the Crystallography Open Database"}, "ground_state": {"method": "r²SCAN", "program": "dft", "energy_above_hull_meV_per_atom": 0, "magnetic_order": "antiferromagnetic"}, "notes_on_the_results": {"notes": ["Of the sites that DFT relaxed, the cheapest is V1.", "Relaxing moves the nearest atoms: 6 S by 0.03 Å outwards on average.", "A learned potential (PET-OMat) gave DFT its first guesses, and found no other low minimum by pushing the atoms around this vacancy. Also relaxed: V2, 0.61 eV higher (its largest move is V's 0.10 Å).", "The remaining notes are on the crystal's structure and ground state.", "Its volume ends 6% larger than in the measured structure from which it began, which is beyond the usual error.", "In its magnetic order, a distortion strains the crystal by up to 1.0% and shifts atoms by up to 0.02 Å, which is averaged out in the structure that is given.", "The ground state's bands, in r²SCAN, touch or overlap only slightly, and that functional can close a real gap."]}, "run_times": {"this_property": ["The learned potential PET-OMat, relaxations of a supercell with a vacancy (69 atoms, 2 defect positions): 36 s on 16 vCPUs (Intel Xeon).", "r²SCAN relaxation in a fixed cell, 3 runs (18 k-points, spin-polarised): from 6.4 min (70 atoms, 4 steps) to 18 min (69 atoms, 8 steps) on 16 vCPUs (AMD EPYC), summing to 31 min.", "r²SCAN single point, 4 runs (spin-polarised): from 9 s (14 atoms, 90 k-points) to 12 min (69 atoms, 18 k-points) on 16 vCPUs, summing to 14 min.", "r²SCAN single point (69 atoms, 150 k-points, spin-polarised): 11 min on 32 vCPUs (AMD EPYC).", "Together these used 18 vCPU-hours.", "Its runs, timed or not, include those on the perfect crystal, but not any shared ones behind its element's energy."]}}